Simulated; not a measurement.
{"formula": "Ga7AlAs8", "space_group": "F-43m", "property": "a dopant's or impurity's charge states, levels and formation energy", "of": {"defect": "Ge on Al's site"}, "series": ["Guests on Al's site in Ga7AlAs8 (F-43m)", "Ge on Al's site in different crystals"], "results": {"r²SCAN": {"method": {"name": "r²SCAN supercell at one k-point, searched from several starting structures in PBEsol, corrected for its size, and set against HSE06's band edges, with the energies of the states that are stable or nearly so from a larger supercell of 128 atoms at four k-points", "program": "VASP 6.6.1 for the supercells and the alignment of the band edges, and our DFT code for the host's permittivities, gap in HSE06 and competing phases, with our own scripts for the search, the relaxations and the size correction", "known_error": "As it's run here, 16 levels of single donors were 0.12 eV from measured ones on average, or 39% of their mean depth. It gave no value for 4 more, which may be the harder ones. The tests of the method as it's run here weren't blind: the calculation, and our rules for which values count, were refined after results on those cases had been seen, though nothing was fitted to them. With earlier builds and no larger supercell, a blind test missed our pass mark on 20 donors, whose depths were 0.15 eV from measured ones on average (75% of the mean depth). Formation energies were checked only for 8 interstitial 3d metals in Si, and were 0.43 eV (16%) from measured ones on average, and mostly too low.", "formation_energies": "They are VASP's, all shifted by under 0.01 eV, which is our DFT code's difference from it on single points at a charge of +1, each with its own elements. That is because VASP's PAW files here are lighter."}, "values": {"host_band_gap_in_HSE06_eV": 1.48, "stable_charges": [1, 0], "transition_levels": [{"charges": "+1/0", "rests_on": "a hydrogen-like model with r²SCAN's band mass", "above_valence_band_eV": 1.48, "below_conduction_band_eV": 0.01, "kind": "shallow donor"}], "formation_energy_with_fermi_level_at_valence_band_top_eV": {"+1": -0.42, "0": 1.06, "-1": 2.91}, "formation_energy_with_fermi_level_in_mid_gap_eV": 0.33, "growth_for_these_energies": {"favours_the_defect": "most", "chemical_potentials_from_elements_at_0_K_eV": {"Ge": -0.05, "Al": -1.18}, "in_equilibrium_with": ["solid GeAs from the Materials Project", "solid AlAs from the Materials Project"]}}, "bader_charges": {"method": "Bader's partition of r²SCAN's density in our DFT code, on VASP's structures and spins, in units of e. They are usually much smaller than formal charges.", "by_the_cell's_charge": {"+1": {"guest": 0.54, "atom_that_it_replaces": 2.1, "nearest_neighbours": [{"element": "As", "count": 4, "mean_charge": -0.65, "in_the_perfect_crystal": -1.11}]}}}, "second_code": {"method": "Our DFT code repeated the stable states in r²SCAN as single points on VASP's structures and spins, with its own PAW files and its own energies of the elements. It then searched each for a lower electronic state, with the spin free and the atoms held. The structures, the band edges, any change in a larger supercell and any hydrogen-like estimate are taken from the first calculation, so those aren't checked.", "formation_energy_from_the_elements_in_mid_gap": {"VASP_eV": 1.46, "dft_eV": 1.46, "difference_as_percent": 0.1}, "search_by_charge": {"+1": "It found no state more than 0.05 eV lower."}}}, "HSE06": {"method": {"name": "HSE06 supercell at one k-point, with the atoms relaxed from where r²SCAN left them after a search in PBEsol, and corrected for its size, with r²SCAN's changes of energy in a larger supercell of 128 atoms at four k-points", "program": "Our DFT code, after the semilocal runs in VASP 6.6.1, with our own scripts for the search, the relaxations and the size correction", "known_error": "As it's run here, 19 levels of single donors were 0.10 eV from measured ones on average, or 32% of their mean depth. It gave no value for 1 more, which may be the harder ones. The tests of the method as it's run here weren't blind: the calculation, and our rules for which values count, were refined after results on those cases had been seen, though nothing was fitted to them. With an earlier build of VASP, no larger supercell and the atoms held, a blind test missed our pass mark on 20 donors, whose depths were 0.13 eV from measured ones on average (59% of the mean depth)."}, "values": {"host_band_gap_eV": 1.48, "stable_charges": [1, 0], "transition_levels": [{"charges": "+1/0", "rests_on": "a hydrogen-like model with r²SCAN's band mass", "above_valence_band_eV": 1.48, "below_conduction_band_eV": 0.0, "kind": "shallow donor"}]}}, "DD-RSH-CAM": {"method": {"name": "DD-RSH-CAM supercell at one k-point, with the atoms relaxed from where r²SCAN left them after a search in PBEsol, and corrected for its size, with r²SCAN's changes of energy in a larger supercell of 128 atoms at four k-points", "program": "Our DFT code, after the semilocal runs in VASP 6.6.1, with our own scripts for the search, the relaxations and the size correction", "known_error": "As it's run here, 20 levels of single donors were 0.15 eV from measured ones on average, or 50% of their mean depth, and mostly too deep. The tests of the method as it's run here weren't blind: the calculation, and our rules for which values count, were refined after results on those cases had been seen, though nothing was fitted to them. With an earlier build of VASP, no larger supercell and the atoms held, a blind test missed our pass mark on 17 donors, whose depths were 0.19 eV from measured ones on average (79% of the mean depth)."}, "values": {"host_band_gap_eV": 1.71, "stable_charges": [1, 0], "transition_levels": [{"charges": "+1/0", "above_valence_band_eV": 1.69, "below_conduction_band_eV": 0.02, "doubt": "One of its states may have a widely spread carrier, so it is less sure"}]}}}, "agreement": "The functionals r²SCAN, HSE06 and DD-RSH-CAM agree that this defect can turn positive (a donor level), and that it is stable at a charge of +1 and 0. A level counts here however deep it is, and needn't dope the crystal. The one level that can be compared is (+1/0): r²SCAN, HSE06 and DD-RSH-CAM put it 100%, 100% and 99% of the way up their gaps, and differ by 1% of the gap. In r²SCAN and HSE06 it is taken as shallow, with a hydrogen-like model's depth. These results aren't independent: the hybrids start from r²SCAN's structures and spins, or from each other's, and try no other charge, and r²SCAN takes HSE06's band edges.", "formation_energy_from_the_elements_in_mid_gap": {"about": "The guest comes from its element at 0 K, and any atom that it replaces returns to its own, so no compound limits their chemical potentials. The Fermi level is in the middle of HSE06's gap, and each method has its own lowest charge there. The elements have r²SCAN's structures and magnetic orders in each method, but for weak moments and moves worth under 0.05 eV, and any change that r²SCAN found in a larger supercell is added in each. Unless it's noted otherwise, the r²SCAN and rev-vdW-DF2 values are VASP's, shifted by our DFT code's difference from it on single points in r²SCAN. The HSE06 value comes from the same code and supercells as its levels, with no dispersion forces. The rev-vdW-DF2 value comes from single points in VASP on r²SCAN's structures and spins, at each charge within 0.5 eV of the lowest in r²SCAN. HSE06's and rev-vdW-DF2's formation energies haven't been checked against measurements.", "r²SCAN": {"program": "VASP, shifted towards our DFT code", "charge": 1, "energy_eV": 1.46}, "HSE06": {"program": "our DFT code", "charge": 1, "energy_eV": 1.38, "by_charge_with_fermi_level_at_valence_band_top_eV": {"+1": 0.64}}, "rev-vdW-DF2": {"program": "VASP, shifted towards our DFT code", "charge": 1, "energy_eV": 1.29}, "agreement": {"on_the_sign": "they agree", "spread_eV": 0.17, "spread_as_percent_of_the_mean_size": 12}}, "explaining_quantities": {"about": "These are for the first supercell, and the charges that came out stable, except those whose energy is only an estimate. Each functional relaxes from the last one's structure, and stops once it's predicted to gain under 8 meV more (16 in r²SCAN, after its first step), so distances may be a few hundredths of an Å off its own minimum, or still the last one's. One k-point can split bonds that should be equal, by as much as 6% for a soft centre in a narrow gap, and so a splitting of that size doesn't show a real distortion. A guest's move off its site may be false too. Orbitals are Kohn–Sham ones at the supercell's one k-point, which misses the band edges, and count from that functional's own valence-band top with no correction for the cell's charge, so they aren't transition levels. The nearest atoms needn't all be bonded.", "host_band_edges_on_r²SCAN's_structure_with_the_mean_potentials_aligned": {"r²SCAN": {"valence_band_top_eV": 0.0, "conduction_band_bottom_eV": 1.06}, "HSE06": {"valence_band_top_eV": -0.17, "conduction_band_bottom_eV": 1.31}}, "host_static_permittivity_in_r²SCAN_principal_values": [13.1, 13.1, 13.1], "r²SCAN": {"moments_and_shares": "within VASP's atomic spheres", "nearest_atoms_of_the_replaced_atom_Å": {"As": [2.45, 2.45, 2.45, 2.45]}, "by_charge": {"+1": {"no_atom_moved_in_this_functional": true, "nearest_atoms_Å": {"As": [2.46, 2.47, 2.46, 2.46]}, "guest_off_its_site_Å": 0.02, "largest_move_of_a_host_atom_Å": 0.04, "the_cell's_moment_μB": 0, "highest_filled_orbital": {"eV": -0.24, "percent_on_the_guest": 0}, "lowest_empty_orbital": {"eV": 1.38, "percent_on_the_guest": 12}}}}, "HSE06": {"moments_and_shares": "Hirshfeld's and Voronoi's, in our DFT code", "nearest_atoms_of_the_replaced_atom_Å": {"As": [2.45, 2.45, 2.45, 2.45]}, "by_charge": {"+1": {"no_atom_moved_in_this_functional": true, "nearest_atoms_Å": {"As": [2.46, 2.47, 2.46, 2.46]}, "guest_off_its_site_Å": 0.02, "largest_move_of_a_host_atom_Å": 0.04, "the_cell's_moment_μB": 0, "highest_filled_orbital": {"eV": -0.27, "percent_on_the_guest": 1}, "lowest_empty_orbital": {"eV": 1.79, "percent_on_the_guest": 8}}}}, "DD-RSH-CAM": {"moments_and_shares": "Hirshfeld's and Voronoi's, in our DFT code", "nearest_atoms_of_the_replaced_atom_Å": {"As": [2.44, 2.44, 2.44, 2.44]}, "by_charge": {"+1": {"no_atom_moved_in_this_functional": true, "nearest_atoms_Å": {"As": [2.46, 2.46, 2.46, 2.46]}, "guest_off_its_site_Å": 0.02, "largest_move_of_a_host_atom_Å": 0.04, "the_cell's_moment_μB": 0, "highest_filled_orbital": {"eV": -0.27, "percent_on_the_guest": 1}, "lowest_empty_orbital": {"eV": 1.9, "percent_on_the_guest": 9}}, "0": {"nearest_atoms_Å": {"As": [2.48, 2.48, 2.48, 2.49]}, "guest_off_its_site_Å": 0.06, "largest_move_of_a_host_atom_Å": 0.07, "the_cell's_moment_μB": 1, "moment_on_the_guest_μB": 0.13, "highest_filled_orbital": {"eV": 1.43, "percent_on_the_guest": 13}, "lowest_empty_orbital": {"eV": 1.95, "percent_on_the_guest": 8}}}}}, "structure": {"host": {"relaxed_in": "r²SCAN", "relaxed_by": "our DFT code", "cell": {"a": 11.34}, "sites": [["Ga", "4a", 0, 0, 0], ["Ga", "24g", 0.0002, 0.25, 0.25], ["Al", "4b", 0.5, 0.5, 0.5], ["As", "16e", 0.3751, 0.3751, 0.3751], ["As", "16e", 0.875, 0.875, 0.875]], "starting_structure": "an ordered model of a disordered alloy, made by putting other elements into a structure from the Materials Project or the Crystallography Open Database and relaxing it with the learned potential PET-OMat"}, "defect_in_r²SCAN": {"supercell_vectors_Å": [[0.0, 11.34, 0.0], [-11.34, 0.0, 0.0], [0.0, 0.0, 11.34]], "the_16_nearest_atoms_from_the_guest_by_charge_Å": {"+1": [["As", 1.42, 1.42, -1.42], ["As", -1.43, -1.43, -1.41], ["As", -1.43, 1.41, 1.43], ["As", 1.41, -1.43, 1.43], ["Ga", 2.84, 0.02, 2.85], ["Ga", -2.85, 0.02, -2.84], ["Ga", 0.02, 2.84, 2.85], ["Ga", 2.84, -2.85, -0.02], ["Ga", 0.02, -2.85, -2.84], ["Ga", 2.84, -0.03, -2.84], ["Ga", -2.85, 2.84, -0.02], ["Ga", 2.84, 2.84, 0.03], ["Ga", -0.03, 2.84, -2.84], ["Ga", -0.04, -2.85, 2.85], ["Ga", -2.85, -0.03, 2.85], ["Ga", -2.85, -2.85, 0.03]]}}}, "notes": {"on all the methods": ["Charges from +1 to −1 were calculated, in a supercell of 64 atoms whose images lie 11.3 Å apart. There, at one mean-value k-point, away from Γ, VASP relaxed 36 defect structures with PBEsol, and then, with r²SCAN, the best at each charge that the defect held. A relaxation stops, often at its first step in the second functional, once it is predicted to gain under 4 meV more in the first or 8 meV in the second (16 after its first step), and that gain is counted. One that runs out of steps may have up to 50 meV left. The size correction (after Kumagai and Oba) uses a static permittivity of 13.1. Of the structures in PBEsol, 20 began from random distortions, at charges of +1, 0 and −1. Where PBEsol left other forms near the best there, the lowest few were relaxed in r²SCAN too. Last, two in PBEsol began from the best structure of a nearby charge. That stage, with its finds carried to nearby charges, lowered the first supercell's own state by 0.11 eV at −1.", "Only the nearest neighbours are listed, so longer bonds may be left out.", "Every value leaves out spin–orbit coupling, which in r²SCAN narrows the host's gap by 0.10 eV (10%).", "The host was relaxed with its symmetry kept. On a coarser k-mesh that both codes took, VASP's gap with the supercell's PAW files differs from our DFT code's in HSE06 by −0.015 eV (−1.0%), and in DD-RSH-CAM by −0.066 eV (−3.8%). The conduction-band bottom is set by our DFT code's gap, so depths below it from VASP's cells would change by as much against VASP's own.", "DD-RSH-CAM's share of exact exchange comes from the electronic permittivity in r²SCAN, and wasn't made self-consistent. Fitted to the screening in the random-phase approximation on r²SCAN's bands, its inverse range is 1.20 Å⁻¹.", "The search can still miss a lower structure. In 91 settled defects of a random sample, twelve further random starting structures at each charge that they held lowered the least energy at some Fermi level by over 0.1 eV in 11, in r²SCAN's first supercell. The median of those falls was 0.4 eV (17% of the gap), and the largest 1.9 eV. Counting unstable charges too, 27 of 424 states fell by over 0.1 eV. This record's values include no such further random structures.", "At a charge of −1, the stage with random starts replaced the search's earlier state, for a gain of under 0.5 eV. That earlier state didn't go on to any larger supercell or hybrid, where it could be the lower. ", "To scale any error here, 0.1 eV is 6.7% of this crystal's gap in HSE06. The tests and other runs of ours that the methods' notes cite mostly used earlier builds of the programs."], "on r²SCAN": ["Aligned by the mean electrostatic potential, HSE06's valence-band top lies 0.17 eV below r²SCAN's, and its conduction-band bottom 0.25 eV above r²SCAN's, whose gap is 1.06 eV with the supercell's settings. Unless it is said below, a deep level stays put while those edges move, so its depth changes by that edge's shift.", "With r²SCAN, VASP also relaxed the states that are stable or nearly so in a larger supercell, of 128 atoms whose images lie 16.0 Å apart, and corrected them likewise. That changed their energies by 0.00 eV at +1, +0.11 eV at 0 and +0.13 eV at −1. In that cell they and the perfect crystal were last relaxed with four k-points in place of one, which by itself changed their energies by up to 0.01 eV, except that a state with a trapped or a widely spread carrier kept one, and takes that change from a state without it. The results include those changes, while the structures are the first cell's. Any other charge takes the change of the nearest one that was repeated. Counting from the valence-band top, the first cell alone gave (+1/0) shallow, under 0.01 eV from the conduction-band bottom by a hydrogen-like model.", "The level (+1/0) is shallow: no deeper state of its electron was found by a search that began in PBEsol, and a hydrogen-like model with a calculated band mass of 0.082 free-electron masses binds it by under 0.01 eV. No negative state was found to be stable in the gap (though the crossing (+1/−1) lies only 0.18 eV inside the conduction band).", "At a charge of +1, it has 4 As at 2.46 Å, where Al had 4 As at 2.45 Å.", "At a charge of −1 it or the atoms near it can rearrange, but the best such structure that was found misses being stable by 0.36 eV where it comes nearest: it has 3 As at 2.49 Å, where Al had 4 As at 2.45 Å (of which 1 As is now 3.42 Å away), and lies 1.3 Å off the site.", "These energies put the crystal 2 meV per atom above its competing phases of other formulas, which is within the functional's error, so it is taken as level with them, which narrows the chemical potentials' range or fixes them.", "With the Fermi level less than 0.42 eV above the valence-band top its energy is below zero, so it would form until it had pushed the Fermi level back.", "The chemical potentials rest on energies at 0 K in r²SCAN, by our DFT code, of the elements, the host and any competing phases, each relaxed within its symmetry and searched for lower magnetic states in small cells. Those phases were picked from lists of known and predicted crystals by earlier calculations and learned potentials' estimates, so one may have been missed. Unmeasured cells that seem to be only the host with a little of the guest weren't counted.", "The formation energy depends only on the difference between the two chemical potentials, and other pairs may give the same."], "on HSE06": ["Our DFT code then relaxed the perfect cell and three of the defect's structures in HSE06, on the same lattice. The perfect cell's atoms hardly moved. The valence-band top and the gap of 1.48 eV are HSE06's by our DFT code for the crystal's own cell, whose atoms were relaxed likewise, but on a k-mesh and with its symmetry kept. That hardly changed the gap.", "At each structure's end our DFT code searched for a lower electronic state, with the net spin free. The atoms were held in that search, so it can miss a state that is lower only once they have moved. For the states that count it found none more than 0.03 eV lower.", "With r²SCAN, VASP also relaxed the states that are stable or nearly so in a larger supercell, of 128 atoms whose images lie 16.0 Å apart, and corrected them likewise. That changed their energies by 0.00 eV at +1, +0.11 eV at 0 and +0.13 eV at −1. In that cell they and the perfect crystal were last relaxed with four k-points in place of one, which by itself changed their energies by up to 0.01 eV, except that a state with a trapped or a widely spread carrier kept one, and takes that change from a state without it. HSE06 wasn't run in that cell, and its energies at those charges are given the same changes. Any other charge takes the change of the nearest one that was repeated.", "As the Fermi level rises through the gap, the defect's charge goes from +1 to 0. (+1/0) is shallow: no deeper state of its electron was found, and a hydrogen-like model with a calculated band mass of 0.082 free-electron masses binds it by under 0.01 eV. No negative state was found to be stable in the gap (though the crossing (+1/−1) lies only 0.23 eV inside the conduction band).", "Counting from the valence-band top, the study from r²SCAN's energies, in the same gap, has (+1/0) shallow, under 0.01 eV from the conduction-band bottom by a hydrogen-like model.", "At a charge of +1, it has 4 As at 2.46 Å, where Al had 4 As at 2.45 Å.", "At a charge of −1 it can rearrange, but the best such structure that was found misses being stable by 0.47 eV where it comes nearest: it has 3 As at 2.49 Å, where Al had 4 As at 2.45 Å (of which 1 As is now 3.42 Å away), and lies 1.3 Å off the site.", "The defect's own relaxation in HSE06 gained 0.00 eV at +1, 0.02 eV at 0 and 0.02 eV at −1.", "A shallow level's depth isn't the hybrid's own, since the model takes the mass and permittivity that the study in r²SCAN used."], "on DD-RSH-CAM": ["Our DFT code then relaxed the perfect cell and three of the defect's structures in DD-RSH-CAM, on the same lattice. The perfect cell's atoms moved by up to 0.01 Å, which gained 0.00 eV, and the defect's structures were given the same moves beforehand. The valence-band top and the gap of 1.71 eV are DD-RSH-CAM's by our DFT code for the crystal's own cell, whose atoms were relaxed likewise, but on a k-mesh and with its symmetry kept. That hardly changed the gap. DD-RSH-CAM's share of exact exchange falls from 100% at short range to 9% at long range, which is the inverse of the crystal's electronic permittivity, and is half way between at 0.4 Å.", "A carrier that is widely spread in r²SCAN isn't shown to be localised in the hybrid. Such an electron's level is less sure.", "At each structure's end our DFT code searched for a lower electronic state, with the net spin free. The atoms were held in that search, so it can miss a state that is lower only once they have moved. For the states that count it found none more than 0.03 eV lower.", "With r²SCAN, VASP also relaxed the states that are stable or nearly so in a larger supercell, of 128 atoms whose images lie 16.0 Å apart, and corrected them likewise. That changed their energies by 0.00 eV at +1, +0.11 eV at 0 and +0.13 eV at −1. In that cell they and the perfect crystal were last relaxed with four k-points in place of one, which by itself changed their energies by up to 0.01 eV, except that a state with a trapped or a widely spread carrier kept one, and takes that change from a state without it. DD-RSH-CAM wasn't run in that cell, and its energies at those charges are given the same changes. Any other charge takes the change of the nearest one that was repeated.", "As the Fermi level rises through the gap, the defect's charge goes from +1 to 0. (+1/0) lies 1.69 eV above the valence-band top and 0.02 eV below the conduction-band bottom. No negative state was found to be stable in the gap (though the crossing (0/−1) lies only 0.09 eV inside the conduction band).", "Counting from the valence-band top, the study from r²SCAN's energies, in HSE06's gap of 1.5 eV, has (+1/0) shallow, under 0.01 eV from the conduction-band bottom by a hydrogen-like model.", "At a charge of +1, it has 4 As at 2.46 Å, where Al had 4 As at 2.44 Å. At a charge of 0, with one unpaired electron and 41% of the atoms' spin on one Ge and three As, it has 4 As at 2.48 Å, where Al had 4 As at 2.44 Å.", "At a charge of −1 it can rearrange, but the best such structure that was found misses being stable by 0.09 eV where it comes nearest: it has 3 As at 2.49 Å, where Al had 4 As at 2.44 Å (of which 1 As is now 3.38 Å away), and lies 1.3 Å off the site.", "The defect's own relaxation in DD-RSH-CAM gained 0.00 eV at +1, 0.02 eV at 0 and 0.02 eV at −1."]}, "run_times": ["HSE06 single point, with a search for lower states, in our DFT code (64 atoms): 180 s on 8 vCPUs (AMD EPYC).", "HSE06 relaxation, with a search for lower states, in our DFT code, 4 runs (64 atoms): 117 to 567 s each on 8 vCPUs (AMD EPYC, Intel Xeon).", "HSE06 band edges of the host in our DFT code, 2 runs (16 atoms): 17 to 40 s each on 16 vCPUs (AMD EPYC, Intel Xeon).", "HSE06 relaxation of the host's own cell in our DFT code (16 atoms): 37 s on 16 vCPUs (Intel Xeon).", "DD-RSH-CAM single point, with a search for lower states, in our DFT code (64 atoms): 259 s on 8 vCPUs (AMD EPYC).", "DD-RSH-CAM relaxation, with a search for lower states, in our DFT code, 4 runs (64 atoms): 169 to 829 s each on 8 vCPUs (AMD EPYC, Intel Xeon).", "DD-RSH-CAM band edges of the host in our DFT code (16 atoms): 20 s on 16 vCPUs (AMD EPYC).", "DD-RSH-CAM relaxation of the host's own cell in our DFT code (16 atoms): 61 s on 8 vCPUs (AMD EPYC).", "DD-RSH-CAM band edges of the host in our DFT code (16 atoms): 48 s on 8 vCPUs (AMD EPYC).", "HSE06 single point of a reference in our DFT code, 2 runs (1 to 2 atoms): 11 to 16 s each on 8 vCPUs (AMD EPYC).", "r²SCAN single point, with a search for lower states, in our DFT code, 2 runs (64 atoms): 52 to 57 s each on 8 vCPUs (AMD EPYC, Intel Xeon).", "r²SCAN single point of a reference in our DFT code, 2 runs (1 to 2 atoms): 2 to 4 s each on 8 vCPUs (AMD EPYC)."]}